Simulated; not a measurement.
{"formula": "CoIn3", "space_group": "Pnma", "property": "electric field gradients and quadrupole couplings", "method": {"name": "r²SCAN", "program": "dft", "known_error": "In our tests on 74 crystals, none a known magnet or with a U, 83 quadrupole couplings lay typically 10% from the measured ones, but small ones can be far off, and in four salts with nearly degenerate d orbitals Fe's Mössbauer splittings were mostly 1.6 to 3 times too large."}, "notes": ["The gradients are for atoms at rest. Vzz is the tensor's principal value of largest size. A coupling is the size of eQVzz/h, for the isotope's tabulated quadrupole moment Q (Stone, IAEA, INDC(NDS)-0833, 2021). A site's number counts its element's sites in the structure's order.", "Spin–orbit coupling is left out, which can move the gradients at and beside In. In our tests it moved some heavy elements' by next to nothing, and Bi's in Bi₂Se₃ by over half.", "The gradients are those of the magnetic state, whose order, uneven filling of the orbitals or slight distortion can give a site a gradient or an asymmetry that the structure's symmetry forbids. Where it makes a site's atoms differ, the largest is given. An NQR line leaves out the hyperfine field of that order, which would split it.", "The remaining notes are on the crystal's structure and ground state.", "r²SCAN puts the magnetic metals Cr, Fe and Co too low in energy beside many of their compounds, so one that has been made can seem unstable, most of all where that element is among its competing phases.", "r²SCAN can give a metal moments that are too large, or that the real one lacks, and can choose the wrong order."], "caution": "Some of these results are doubtful; see the notes after them.", "structure": {"cell": {"a": 7.222, "b": 8.128, "c": 5.392}, "sites": [["Co", "4c", 0.1372, 0.25, 0.0623], ["In", "4c", 0.4917, 0.25, 0.9062], ["In", "8d", 0.17, 0.5539, 0.8634]], "relaxed_in": "r²SCAN", "starting_structure": "a calculated one from the Alexandria database"}, "values": {"sites": {"Co": {"Vzz_1e21_V_per_m2": -2.42, "asymmetry": 0.67, "isotope": "59Co", "quadrupole_coupling_size_MHz": 24.5, "highest_NQR_line_MHz": 5.01}, "In1": {"Vzz_1e21_V_per_m2": 13.2, "asymmetry": 0.99, "isotope": "115In", "quadrupole_coupling_size_MHz": 247, "highest_NQR_line_MHz": 37.7}, "In2": {"Vzz_1e21_V_per_m2": 13.1, "asymmetry": 0.83, "Vzz_axis": "at 88° to its shortest bond (to Co)", "isotope": "115In", "quadrupole_coupling_size_MHz": 245, "highest_NQR_line_MHz": 38.5}}}, "ground_state": {"method": "r²SCAN", "program": "dft", "energy_above_hull_meV_per_atom": 65, "magnetic_order": "antiferromagnetic"}, "notes_on_the_results": {"notes": ["By Löwdin's projections, In1's p orbital along the axis of Vzz holds 0.52 electrons, and the two across it 0.69 each on average; In2's p orbital along the axis of Vzz holds 0.60 electrons, and the two across it 0.74 each on average. These counts move charge from anions to cations, so they compare only between sites with like neighbours, and to about 0.03 electron. In our tests an imbalance of under 0.2 electron followed the gradient poorly.", "At Co, a coarser mesh of k-points may change the gradient by up to a quarter, or by 0.04 × 10²¹ V/m² where it is small.", "Where the asymmetry is near 1, Vzz's sign and axis say little.", "The remaining notes are on the crystal's structure and ground state.", "The crystal lies 65 meV per atom above another structure of this formula, a measured one (COD 1536086) in space group P4_2/mnm."]}, "run_times": {"this_property": ["r²SCAN single point with electric field gradients, 2 runs (16 atoms, spin-polarised): 2.6 min (280 k-points) and 3.8 min (630 k-points) on 16 vCPUs (Intel Xeon).", "r²SCAN single point (16 atoms, 280 k-points, spin-polarised): 4.0 min on 16 vCPUs (Intel Xeon).", "Together these used 2.7 vCPU-hours."]}}